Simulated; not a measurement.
{"series": "Guests making the same hops into vacancies of amorphous W₂C, in which only the guest changes", "guest": "P", "host": "amorphous W₂C", "what": "One P atom on a site of W, hopping into a vacancy of that site's element beside it. A real glass needn't diffuse by vacancies, which can close up, above all when it's warm.", "method": "Plane-wave PAW DFT in our DFT code, in neutral cells at the host's own lattice, with a Gaussian smearing of 0.1 eV and no vibrational terms. r²SCAN relaxed the atoms to about 0.025 eV/Å, and ran climbing-image elastic bands to 0.06, at the one k-point (¼, ¼, ¼) and without the program's default test that a top has only one unstable direction. Its energies are single points with a search for lower electronic states, on a shifted 2×2×2 mesh, with a smooth cutoff centred on 510 eV, and are extrapolated to no smearing. PBEsol and RPBE have the same structures, scaled to the host's volume in that functional, with no relaxation or search of their own, so a very low barrier can come out negative. They start from r²SCAN's state, or for a foreign guest from V to Ni afresh, with a moment on it.", "search": "The learned potential PET-MAD-S 1.6 tried 24 random vacancies, each with up to three of its nearest like atoms. 24 stayed open at both ends of a hop with a barrier, and each took its easiest such hop. r²SCAN ran 12 of them for the host's own atom, and these are among those that it confirmed. So they aren't a fair sample of all its sites, and probably favour that atom over a guest. A guest starts from that atom's band. The potential also relaxed three bowed paths for it, and r²SCAN ran the lowest that went another way, if that was about as low. Other neighbours' hops, and the vacancy's way back round the guest, weren't tried.", "definitions": "The substitution energy is that of exchanging a host atom for the guest, with both elements as reservoirs. It and the binding count from any lower state to which the host relaxed once its atom was put back (host_settled_by_eV). A vacancy's formation energy is against its own element too. The binding is positive where the guest makes the vacancy cheaper to form. The barrier is the path's top over its start. The activation over the host's own atom is the guest's barrier, less that atom's on the same hop and less the binding. An element's reference is its crystal, relaxed in each functional: black P, which swells by over 30% in RPBE; body-centred cubic W. A rate is (kT/h) exp(−barrier/kT), with that prefactor assumed, for a guest that is already at the start. It ignores the hop back, and so is no rate of diffusion. Neighbours lie within 0.45 Å of the sum of the two covalent radii. Charges and volumes are Bader's, and are null where the program warned of unstable basins at or beside the guest, and for Be, whose charges proved erratic. Moments are Hirshfeld's, and in a host that is otherwise no magnet a small one on the cell alone may be an artefact. atoms_near lists those within 3.6 Å of the guest, by their x, y and z from it in Å. band is at the one k-point, and gives each image's distance of the guest from its start in Å, and its energy in eV. Of the other bands, an unfinished one was usually stopped as too high, so its top is no saddle, and one to no well ends under 0.05 eV below its top. band's_warnings are the program's own codes. estimated_change_at_a_relaxed_volume_eV comes from the pressures and the bulk modulus, and isn't included in any value.", "lab_check": "This sort of host hasn't been checked. In metallic glasses, changes between guests in the main method's mean activation over the host's own atom missed those in measured activation energies of diffusion by 105% of their size.", "known_errors": "Sites differ, and one guest's barriers in one host scatter by a median 60% of their mean. A missed path leaves a barrier too high. Twice as many bowed paths from another seed moved 48 barriers by a mean of 0.000 eV (0.0% of their mean size). Going from the one k-point to the mesh moved 1309 barriers of voids and vacancies by a mean of 0.05 eV (5% of their mean size), and a 3×3×3 mesh then moved 16 voids' barriers by a mean of 0.02 eV (1% of their mean size). VASP's r²SCAN, on the same structures, differed from 23 barriers by a mean of 0.005 eV (0.5% of their mean size). The test of a top's order left 13 voids' barriers unchanged, 12 of them in metallic glasses. Three more, in trial cells of nitrides, gave no comparison, as the repeat found a lower start. No larger cell was tried.", "the_host": {"cells": "3 periodic cells with no surface, chosen from four or five for a low energy and no strong Bragg peak, though so small a cell can be partly ordered or demixed. Learned potentials quenched them from the melt (NEP89, under 1 GPa, at about 200 and 800 K/ps). The learned PET-MAD-S 1.6 annealed each briefly and kept whichever of 510 or more local disturbances, swaps of unlike atoms among them, lowered it, and r²SCAN relaxed it to about zero stress. Such a glass can still settle further, and a deposited film can be more porous, less pure or crystalline.", "atoms_in_a_cell": {"C": 36, "W": 72}, "in_r²SCAN_without_spin": {"density_g_cm3": 16.52, "one_cell's_rough_bulk_modulus_GPa": 310, "states_at_the_Fermi_level_per_eV_and_atom": 0.44, "mean_Bader_charges_e": {"C": -1.6, "W": 0.8}}}, "over_the_hops": {"on_W_sites": {"substitution_energy_eV": {"count": 4, "mean": {"r²SCAN": 0.61, "PBEsol": 0.52, "RPBE": 0.62}, "r²SCAN's_range": [-0.51, 1.41], "r²SCAN's_standard_error": 0.44, "methods'_agreement_beyond_0.05_eV": {"on_each_member's_sign": {"agree": 4, "disagree": 0}, "on_each_pair's_order": {"agree": 6, "disagree": 0}}}, "binding_to_the_vacancy_eV": {"count": 2, "mean": {"r²SCAN": -0.75, "PBEsol": -0.77, "RPBE": -0.66}, "r²SCAN's_range": [-1.54, 0.04], "r²SCAN's_standard_error": 0.79, "methods'_agreement_beyond_0.05_eV": {"on_each_member's_sign": {"agree": 1, "disagree": 1}, "on_each_pair's_order": {"agree": 1, "disagree": 0}}}, "barrier_eV": {"count": 2, "mean": {"r²SCAN": 0.78, "PBEsol": 0.81, "RPBE": 0.76}, "r²SCAN's_range": [0.15, 1.4], "r²SCAN's_standard_error": 0.63, "methods'_agreement_beyond_0.05_eV": {"on_each_member's_sign": {"agree": 2, "disagree": 0}, "on_each_pair's_order": {"agree": 1, "disagree": 0}}}, "activation_over_the_host's_own_atom_eV": {"count": 2, "mean": {"r²SCAN": 0.84, "PBEsol": 0.94, "RPBE": 0.75}, "r²SCAN's_range": [-0.25, 1.92], "r²SCAN's_standard_error": 1.08, "methods'_agreement_beyond_0.05_eV": {"on_each_member's_sign": {"agree": 1, "disagree": 0, "too_close_to_tell": 1}, "on_each_pair's_order": {"agree": 1, "disagree": 0}}}}}, "hops": [{"hop": 1, "cell": 2, "between_sites_of": "W", "no_barrier": "The guest hardly rests at its start, as its path rises by under 0.05 eV, on the band or in the single points.", "no_binding": "The pair falls from its start with hardly any barrier, so that is no resting place.", "doubts": ["At the start, the guest lies over 1 Å from its place in the hop of the host's own atom."], "substitution_energy_eV": {"r²SCAN": 1.41, "PBEsol": 1.32, "RPBE": 1.39}, "barrier_of_the_host's_own_atom_eV": {"r²SCAN": 1.32, "PBEsol": 1.24, "RPBE": 1.26}, "vacancy's_formation_energy_with_no_guest_eV": {"r²SCAN": 1.78, "PBEsol": 2.27, "RPBE": 1.76}, "in_r²SCAN": {"with_no_vacancy": {"distance_from_the_site_Å": 0.6, "neighbours": {"W": {"count": 6, "shortest_Å": 2.43, "mean_Å": 2.6}}, "charge_e": -0.65, "volume_Å³": 15.6, "moment_μB": 0.0}, "at_the_start": {"neighbours": {"C": {"count": 1, "shortest_Å": 1.83, "mean_Å": 1.83}, "W": {"count": 4, "shortest_Å": 2.49, "mean_Å": 2.66}}, "charge_e": 0.07, "volume_Å³": 17.2, "moment_μB": 0.0, "atoms_near": "C 0.03 -1.79 0.39; W -2.16 0.66 -1.04; W 0.23 0.94 -2.34; C 0.28 2.76 0.03; W 2.08 1.89 -0.09; W -2.20 -1.76 0.31; C 0.86 -0.94 -2.87; W -1.47 -1.55 -2.57; W 2.70 0.00 -2.07; C 2.84 -1.85 -0.79; W -0.48 -2.52 2.36; C 0.64 0.93 3.35; W 1.76 -3.06 0.68"}}}, {"hop": 2, "cell": 2, "between_sites_of": "W", "barrier_eV": {"r²SCAN": 1.4, "PBEsol": 1.4, "RPBE": 1.31}, "end_over_start_eV": {"r²SCAN": 0.46, "PBEsol": 0.58, "RPBE": 0.49}, "substitution_energy_eV": {"r²SCAN": -0.51, "PBEsol": -0.58, "RPBE": -0.43}, "binding_to_the_vacancy_eV": {"r²SCAN": -1.54, "PBEsol": -1.44, "RPBE": -1.42}, "activation_over_the_host's_own_atom_eV": {"r²SCAN": 1.92, "PBEsol": 1.88, "RPBE": 1.76}, "barrier_of_the_host's_own_atom_eV": {"r²SCAN": 1.02, "PBEsol": 0.95, "RPBE": 0.97}, "vacancy's_formation_energy_with_no_guest_eV": {"r²SCAN": -0.14, "PBEsol": 0.26, "RPBE": -0.09}, "log10_of_the_hop's_rate_per_s": {"100 °C": {"r²SCAN": -6.1, "PBEsol": -6.0, "RPBE": -4.8, "spread": 1.3}, "400 °C": {"r²SCAN": 2.6, "PBEsol": 2.7, "RPBE": 3.3, "spread": 0.7}}, "in_r²SCAN": {"with_no_vacancy": {"distance_from_the_site_Å": 0.6, "neighbours": {"W": {"count": 8, "shortest_Å": 2.39, "mean_Å": 2.59}}, "charge_e": -0.98, "volume_Å³": 14.4, "moment_μB": 0.0}, "at_the_start": {"neighbours": {"C": {"count": 1, "shortest_Å": 2.03, "mean_Å": 2.03}, "W": {"count": 7, "shortest_Å": 2.42, "mean_Å": 2.62}}, "charge_e": -0.59, "volume_Å³": 14.5, "moment_μB": 0.0, "atoms_near": "C 2.02 -0.09 0.22; W 0.77 -0.88 2.12; W -0.62 2.17 -1.01; W 1.62 0.29 -1.89; W -1.18 -0.73 -2.11; W -1.23 1.39 1.94; W 1.65 2.06 0.67; C 0.70 -1.61 -2.24; C -2.45 -1.44 -0.46; W -2.91 0.57 -0.31; C -0.55 -2.50 1.58; C -0.23 2.96 1.04; W -2.44 -1.52 1.65; W -1.24 -3.23 -0.32; C 0.55 2.15 -2.73"}, "at_the_top": {"neighbours": {"C": {"count": 1, "shortest_Å": 2.07, "mean_Å": 2.07}, "W": {"count": 4, "shortest_Å": 2.34, "mean_Å": 2.57}}, "charge_e": -0.2, "volume_Å³": 15.3, "moment_μB": 0.0, "atoms_near": "C 1.58 1.28 0.40; W 0.20 0.59 2.26; C 0.04 -0.23 -2.35; W 0.97 1.51 -1.63; C -1.07 -1.17 1.88; W -1.70 -1.84 -0.17; C -2.83 -0.05 -0.29; W -1.92 0.47 -2.29; W 0.51 -2.63 1.70; W 1.96 -1.20 -2.48; W -2.89 -0.12 1.79; W 3.47 0.59 -0.74"}, "moving_most_across_the_top": "the guest", "at_the_end": {"neighbours": {"W": {"count": 6, "shortest_Å": 2.45, "mean_Å": 2.62}}, "charge_e": -0.73, "volume_Å³": 16.2, "moment_μB": 0.0}, "jump_Å": 2.82, "neighbours_left_behind": 7, "other_atoms_that_moved_over_1_Å": [], "band": [[0.0, 0.0], [0.1, 0.09], [0.5, 0.59], [0.7, 1.04], [1.1, 1.26], [1.4, 1.35], [1.7, 1.29], [2.1, 1.07], [2.4, 0.79], [2.6, 0.42], [2.8, 0.31]], "other_bands'_tops_eV": ["1.72"], "moved_with_spin": false, "rise_in_the_cell's_pressure_from_start_to_top_GPa": 0.23, "estimated_change_at_a_relaxed_volume_eV": {"barrier": 0.01}}}, {"hop": 3, "cell": 3, "between_sites_of": "W", "doubts": ["Some of these results are doubtful; see the notes after them."], "barrier_eV": {"r²SCAN": 0.15, "PBEsol": 0.22, "RPBE": 0.2}, "end_over_start_eV": {"r²SCAN": 0.1, "PBEsol": 0.23, "RPBE": 0.18}, "substitution_energy_eV": {"r²SCAN": 0.37, "PBEsol": 0.19, "RPBE": 0.4}, "binding_to_the_vacancy_eV": {"r²SCAN": 0.04, "PBEsol": -0.11, "RPBE": 0.1}, "activation_over_the_host's_own_atom_eV": {"r²SCAN": -0.25, "PBEsol": -0.01, "RPBE": -0.26}, "barrier_of_the_host's_own_atom_eV": {"r²SCAN": 0.36, "PBEsol": 0.34, "RPBE": 0.36}, "vacancy's_formation_energy_with_no_guest_eV": {"r²SCAN": 1.84, "PBEsol": 2.07, "RPBE": 1.82}, "log10_of_the_hop's_rate_per_s": {"100 °C": {"r²SCAN": 10.9, "PBEsol": 10.0, "RPBE": 10.1, "spread": 0.9}, "400 °C": {"r²SCAN": 12.0, "PBEsol": 11.5, "RPBE": 11.6, "spread": 0.5}}, "in_r²SCAN": {"with_no_vacancy": {"distance_from_the_site_Å": 0.4, "neighbours": {"C": {"count": 1, "shortest_Å": 1.85, "mean_Å": 1.85}, "W": {"count": 7, "shortest_Å": 2.42, "mean_Å": 2.71}}, "charge_e": -0.12, "volume_Å³": 14.1, "moment_μB": 0.0}, "at_the_start": {"neighbours": {"C": {"count": 1, "shortest_Å": 1.86, "mean_Å": 1.86}, "W": {"count": 5, "shortest_Å": 2.51, "mean_Å": 2.65}}, "charge_e": -0.02, "volume_Å³": 17.1, "moment_μB": 0.0, "atoms_near": "C 0.93 -1.56 0.37; W 1.57 -0.08 1.95; W -1.84 -1.16 -1.35; W 2.25 -0.78 -1.10; W 1.94 1.84 -0.18; C -0.88 0.28 -2.59; W -0.83 -2.56 1.10; C 1.42 2.00 1.83; C -0.91 -3.05 -0.98; W -2.90 -0.87 1.53; W 0.28 -1.27 -3.15; C 2.58 1.21 -2.11; C -3.55 -0.37 -0.41"}, "at_the_top": {"neighbours": {"C": {"count": 2, "shortest_Å": 2.1, "mean_Å": 2.12}, "W": {"count": 6, "shortest_Å": 2.42, "mean_Å": 2.66}}, "charge_e": -0.27, "volume_Å³": 16.1, "moment_μB": 0.0, "atoms_near": "C 0.87 -1.58 1.08; C -0.96 0.36 -1.88; W -1.93 -1.25 -0.74; W 1.59 1.79 0.39; W 2.28 -0.93 -0.32; W 0.28 -1.27 -2.33; W 1.46 -0.11 2.57; W 0.57 1.67 -2.44; C 2.47 1.18 -1.38; W -0.90 -2.49 1.75; C -0.93 -3.09 -0.29; C 1.29 1.94 2.45; W -2.15 2.07 -1.80; C -3.55 -0.30 0.25; W 1.25 -3.33 -0.55"}, "moving_most_across_the_top": "the guest", "at_the_end": {"neighbours": {"C": {"count": 1, "shortest_Å": 1.9, "mean_Å": 1.9}, "W": {"count": 6, "shortest_Å": 2.54, "mean_Å": 2.74}}, "charge_e": -0.1, "volume_Å³": 17.3, "moment_μB": 0.0}, "jump_Å": 2.44, "neighbours_left_behind": 4, "other_atoms_that_moved_over_1_Å": [], "band": [[0.0, 0.0], [0.7, 0.19], [1.1, 0.16], [1.5, -0.25], [2.1, -0.22], [2.5, 0.09], [2.4, 0.1]], "band's_warnings": ["neb_end_point"], "other_bands'_tops_eV": ["0.19"], "moved_with_spin": false, "rise_in_the_cell's_pressure_from_start_to_top_GPa": 0.18, "estimated_change_at_a_relaxed_volume_eV": {"barrier": 0.0}}, "notes_on_the_results": {"doubts": ["The end lies under 0.05 eV below the top, on the band or in the single points, so the guest may fall straight back."]}}, {"hop": 4, "cell": 3, "between_sites_of": "W", "no_barrier": "From both sites the guest relaxed to within 1 Å of one place, so it makes no hop between them.", "no_binding": "The guest's places with and without the vacancy are 2.6 Å apart, so the difference between two sites would count as binding.", "doubts": ["At the start, the guest lies over 1 Å from its place in the hop of the host's own atom."], "substitution_energy_eV": {"r²SCAN": 1.18, "PBEsol": 1.15, "RPBE": 1.14}, "barrier_of_the_host's_own_atom_eV": {"r²SCAN": 0.66, "PBEsol": 0.6, "RPBE": 0.65}, "vacancy's_formation_energy_with_no_guest_eV": {"r²SCAN": 0.94, "PBEsol": 1.28, "RPBE": 0.91}, "in_r²SCAN": {"with_no_vacancy": {"distance_from_the_site_Å": 0.8, "neighbours": {"W": {"count": 7, "shortest_Å": 2.36, "mean_Å": 2.65}}, "charge_e": -0.65, "volume_Å³": 14.6, "moment_μB": 0.0}, "at_the_start": {"neighbours": {"C": {"count": 1, "shortest_Å": 1.8, "mean_Å": 1.8}, "W": {"count": 6, "shortest_Å": 2.4, "mean_Å": 2.71}}, "charge_e": 0.07, "volume_Å³": 14.3, "moment_μB": 0.0, "atoms_near": "C 0.69 -1.48 0.77; W 1.54 1.83 0.00; C -1.05 0.39 -2.18; W -2.08 -0.98 -0.93; W -1.00 1.85 1.41; W 1.17 -0.05 2.39; W -1.11 -2.47 1.45; C 1.04 2.05 2.08; W 0.88 -2.84 -0.93; C 2.25 1.28 -1.86; C -1.25 -2.91 -0.65; W 0.40 1.74 -2.84; W -0.30 -1.26 -3.20"}}}], "run_times": ["r²SCAN relaxations and elastic bands in our DFT code, for a hop into a vacancy, 4 runs (107 atoms): 27 to 54 s each on one H200.", "searches for lower electronic states, and single points in r²SCAN, PBEsol and RPBE, in our DFT code, 7 runs (107 to 108 atoms): 27 to 97 s each on one H200.", "a search for paths on the learned potential PET-MAD-S 1.6, 4 runs (107 atoms): 532 to 821 s each on 4 vCPUs (AMD EPYC).", "r²SCAN relaxations and elastic bands in our DFT code, for a hop into a vacancy, 4 runs (107 atoms): 22 to 68 s each on one H100.", "searches for lower electronic states, and single points in r²SCAN, PBEsol and RPBE, in our DFT code, 8 runs (107 to 108 atoms): 30 to 86 s each on one H100.", "r²SCAN relaxations in our DFT code, of a guest on the host's site, 4 runs (108 atoms): 121 to 408 s each on 8 vCPUs (AMD EPYC, AMD EPYC 9755).", "r²SCAN relaxation of an element's crystal in our DFT code, 2 runs (1 to 4 atoms): 9 to 27 s each on 8 vCPUs (AMD EPYC).", "PBEsol relaxation of an element's crystal in our DFT code, 2 runs (1 to 4 atoms): 7 to 21 s each on 8 vCPUs (AMD EPYC).", "RPBE relaxation of an element's crystal in our DFT code, 2 runs (1 to 4 atoms): 8 to 36 s each on 8 vCPUs (AMD EPYC)."]}